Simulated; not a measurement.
{"formula": "Ba2Zr7O16", "space_group": "R-3", "property": "effective masses", "method": {"name": "r²SCAN without spin–orbit coupling or phonons, as the bare bands' conductivity masses, averaged over each edge's carriers at 300 K", "program": "The DFT code and BoltzTraP2 26.3.1", "known_error": "We have no test on bands as narrow as its holes', whose masses depend strongly on the functional, and whose real carriers often hop as small polarons, while in our tests the electrons' masses of 12 semiconductors were 8% off HSE06's."}, "notes": ["A carrier's mass is the harmonic mean over directions.", "The distance to the next band is the least at one k-point, among the states within 0.1 eV of the edge.", "Values are capped at 50 mₑ. A heavier mass is only rough, and the interpolation's noise can make it far too light.", "Coordinates of k are in the reciprocal axes of the conventional cell.", "The remaining notes are on the crystal's structure and ground state.", "The gap in r²SCAN is typically 20 to 30% too narrow, by our tests."], "structure": {"cell": {"a": 6.479, "c": 27.197}, "sites": [["Ba", "6c", 0, 0, 0.3337], ["Zr", "3a", 0, 0, 0], ["Zr", "18f", 0.0021, 0.3689, 0.8837], ["O", "6c", 0, 0, 0.2342], ["O", "6c", 0, 0, 0.4315], ["O", "18f", 0.0054, 0.2693, 0.9551], ["O", "18f", 0.0132, 0.2889, 0.1374]], "relaxed_in": "r²SCAN", "starting_structure": "a calculated one from the Materials Project"}, "values": {"electron_mass_mₑ": 2.6, "electron_masses_by_direction_mₑ": {"in the ab plane": 1.8, "along c": "over 50"}, "electron_density_of_states_mass_mₑ": 6.0, "effective_density_of_conduction_states_at_300_K_per_cm3": 3.7e+20, "conduction_bottom_at": "near k = (0.67, −0.34, 0.18)", "distance_to_the_next_conduction_band_eV": 0.23, "hole_mass_mₑ": 3.3, "hole_masses_by_direction_mₑ": {"in the ab plane": 2.3, "along c": 30}, "hole_density_of_states_mass_mₑ": 3.7, "effective_density_of_valence_states_at_300_K_per_cm3": 1.8e+20, "valence_top_at": "zone-boundary point k = (0, 0, 1.5)", "distance_to_the_next_valence_band_eV": 0.05}, "ground_state": {"method": "r²SCAN", "program": "dft", "energy_above_hull_meV_per_atom": 34, "magnetic_order": "none"}, "notes_on_the_results": {"notes": ["Electrons, whose edge lies at a point near k = (0.67, −0.34, 0.18): 1.76 mₑ in the ab plane and 60 along c, with a harmonic mean of 2.61. Their density-of-states mass, with all bands and valleys, is 6.03 mₑ. At the edge's own wavevector, the next band lies 0.40 eV higher. Among the states within 0.1 eV of the edge, that vertical distance falls to about 0.23 eV."]}, "run_times": {"this_property": ["r²SCAN single point with band energies, 5 runs (25 atoms, 32 k-points): from 7 s (bands at 35 k-points) to 30 s (bands at 320 k-points) on 16 vCPUs (AMD EPYC), summing to 2.0 min.", "r²SCAN single point with band energies (25 atoms, 32 k-points, bands at 1 k-point): 7 s on 4 vCPUs (AMD EPYC).", "BoltzTraP2, band interpolation and Boltzmann transport (25 atoms, 11 bands, 524 irreducible k-points): 6 s on 4 vCPUs (AMD EPYC).", "Together these used 33 vCPU-minutes."]}}